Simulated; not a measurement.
{"formula": "Mg7Zr", "space_group": "Fm-3m", "property": "magnetic ground state among collinear orders", "method": {"name": "r²SCAN", "program": "dft", "known_error": "On metals with no moment on V to Ni or in an f shell in our tests, it told rightly whether a magnet has a net moment or is an antiferromagnet in 4 of 7, gave moments to 7 of 18 that have no magnetic order, and made weak magnets' moments several times too large. Its competing phases and elements may have used any of our builds. Put on one zero, their energies agreed within 0.13 meV per atom in nine of ten, but about one magnetic run in fifty ended in another state."}, "notes": ["The moments are spins alone, and a site's is that within a sphere whose radius is about 0.4 of its atom's shortest bond.", "r²SCAN can give a metal moments that are too large, or that the real one lacks, and can choose the wrong order."], "caution": "Some of these results are doubtful; see the notes after them.", "values": {"magnetic_order": "ferromagnetic", "kind_of_order_is_decided_in_this_method": true, "net_moment_μB_per_formula_unit": 1.24, "magnetisation_T": 0.08, "site_moments_μB": {"Zr": 0.71}, "spin_polarisation_at_fermi_level_percent": -62, "list_of_orders": [{"order": "parallel spins", "energy_meV_per_magnetic_atom": 0}, {"order": "spins opposed in 1/4 of the Zr–Zr pairs at 6.35 Å", "energy_meV_per_magnetic_atom": 28}, {"order": "spins opposed in half of the Zr–Zr pairs at 6.35 Å", "energy_meV_per_magnetic_atom": 44}, {"order": "spins opposed in 2/3 of the Zr–Zr pairs at 6.35 Å (0.5 μB on Zr)", "energy_meV_per_magnetic_atom": 59}]}, "structure": {"cell": {"a": 8.974}, "sites": [["Mg", "4a", 0, 0, 0], ["Mg", "24d", 0, 0.25, 0.25], ["Zr", "4b", 0.5, 0.5, 0.5]], "relaxed_in": "r²SCAN", "starting_structure": "a calculated one from the Alexandria database"}, "ground_state": {"method": "r²SCAN", "program": "dft", "energy_above_hull_meV_per_atom": 53}, "notes_on_the_results": {"notes": ["By their coarse meshes of k-points, the list's energies can be several meV off.", "The polarisation is averaged over about 0.1 eV, and is negative since it favours the minority spin.", "Another structure of this formula, one from Alexandria in space group I4/mmm, lies 34 meV per atom below the crystal.", "This is the lowest state found from five collinear starts. The list's distances and energies, per Zr, are from rougher runs with fewer k-points, on the structure relaxed from parallel spins. With the two compared states relaxed and with the full k-points, the best other state of short period (spins opposed in half of the pairs at 6.35 Å) lies 32 meV per Zr higher. An order that turns over less often, as with two layers up and two down, or unevenly, as with one spin in four, lies closer to parallel spins, at +28 meV per Zr in the rougher runs, but isn't counted as the best other state. The list leaves out the state without moments, which lies at +89."]}}